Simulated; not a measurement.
{"step": "CH2CNHCH2* → CH2CNHCH* + H*", "face": "CoSi(100)", "about": "Part of a network of reactions for the thermal atomic layer deposition of CoSi on itself. The slab was cut from the crystal at rev-vdW-DF2's lattice (a = 4.419 Å), and is 7.5 Å thick, with its lowest 50% of atoms held and Co and Si outermost. In rev-vdW-DF2 it had the lowest surface energy, by only 1 to 3%, of 29 endings of 6 low-index faces that aren't polar, each in its smallest cell, at chemical potentials midway between those of the film's equilibria with its two neighbouring solids. In rev-vdW-DF2's tests of this slab with Cl, CO and an adatom, a finer k-mesh than the energies' moved an energy of adsorption by up to 0.008 eV (0.5%), a wider cell (where the site was the same) by 0.005 eV (0.3%), and more held layers by 0.01 eV (0.7%), where the percentages are of those energies' mean size. The clean slab has no moment in rev-vdW-DF2, but r²SCAN+rVV10 has a magnetic state that is 20 meV an atom lower, which isn't used.", "method": "Plane-wave PAW DFT in our DFT code. rev-vdW-DF2 made the structures and vibrations, from starts that learned potentials proposed, and r²SCAN+rVV10, optB88-vdW and RPBE are single points on those structures. optB88-vdW is close kin to rev-vdW-DF2, so their agreement shows little, and RPBE has no dispersion, so it binds large fragments too weakly. A star marks what is adsorbed. Each fragment is alone in its cell on a clean face, where a film that grows is crowded and rough. Energies are electronic, with no zero-point energy unless they say so. The slab is Co48Si48, with its lowest 48 atoms held, in a cell of 1.17 nm² by 25 Å, with a dipole correction. Its k-mesh is 2×2 shifted for structures and 3×3 for energies, which are extrapolated from a Gaussian smearing of 0.2 eV. Each energy had a search for lower electronic states. rev-vdW-DF2's also tested for a magnet, and the other methods have spin only where it found one. Wavenumbers are with the slab held still, so by the reduced mass the stretch of a bond to one of its atoms is too low, by up to about half where that atom is much the lighter. Reactants and products are each at their lowest found, and apart, from runs that aren't among those timed here. Atoms count as bonded within 1.22 times the sum of their covalent radii plus 0.1 Å, and hollows of different stacking aren't told apart.", "search": "The learned potential PET-MAD began 18 scans and 40 guesses with the bonds half made, and refined the lowest, which it also tried at 24 other places. Another learned potential climbed from 32 copies of the lowest tops. DFT tried 3 of the lowest paths, and a lower one may exist. Moves between sites and conformers are taken to be faster than the step. One calculator jumped between all these structures, which is the likely cause of any warning on its trajectory's energy.", "known_errors": ["Against 15 barriers of small molecules on Ru, Rh, Ir and NiAl, derived from measurements (three are those of functionals that match molecular beams, one of them RPBE), the mean absolute error was 0.41 eV (46% of the mean size) in rev-vdW-DF2, 0.50 (55%) in r²SCAN+rVV10, 0.35 (39%) in optB88-vdW and 0.16 (18%) in RPBE. On average rev-vdW-DF2 put the 7 from the gas 0.56 eV (77%) too low, the 5 splittings on the surface 0.29 eV (31%) too low and the 3 recombinations 0.28 eV (22%) too high. In rev-vdW-DF2, 29 differences between them of over 0.2 eV (0.87 on average) were 58% off, and 86% had the right sign. So rev-vdW-DF2 missed our pass mark (0.2 eV and 25%, with differences under 50% off and 85% right in sign). RPBE met it. Trends between faces are barely tested. No measured case had a halogen, a precursor or a large ligand, or was on Mo or a silicide.", "A random 162 steps were searched again on PET-MAD alone, about three times as hard and from another seed. In rev-vdW-DF2 its top was over 0.1 eV lower (about 14% of a typical barrier) in 24, and that much higher in 11. Only 10 of the lower ones were converged saddles that lead to the products, and those were at most 0.5 eV lower.", "As a test of the program alone, VASP made r²SCAN+rVV10 single points on the same structures for 1099 steps of smaller fragments without spin. Its barriers differed from our DFT code's by a mean 0.004 eV (0.6% of their mean size), and by at most 0.03."], "outcome": "The top is a saddle that was converged on DFT's forces, with a negative curvature along its mode. DFT relaxations from its two sides gave the structures before and after it. Those could stop at 0.05 eV/Å, so either may be a shelf and no true minimum.", "top_above_the_reactants_eV": {"rev-vdW-DF2": 0.38, "r²SCAN+rVV10": 0.36, "optB88-vdW": 0.49, "RPBE": 0.53, "range": "0.17 eV, 39% of their mean size (0.13 eV without RPBE)"}, "reaction_energy_eV": {"rev-vdW-DF2": 0.05, "r²SCAN+rVV10": 0.02, "optB88-vdW": 0.1, "RPBE": 0.15, "range": "0.13 eV, of values near zero (0.08 eV without RPBE)", "signs": "too near zero to tell"}, "rates": {"about": "By transition-state theory, at kT/h over the highest in free energy of the top and the two sides, with no tunnelling, diffusion or count of equivalent paths. Where two fragments meet, a constant is per site, and is to be multiplied by both coverages. The adsorbate's atoms vibrate harmonically on a rigid slab, with imaginary modes and those under 50 cm⁻¹ raised to that, which understates the entropy of what is loosely bound.", "°C": [200, 300, 400], "forward": {"rev-vdW-DF2_zero_point_change_to_the_top_eV": -0.14, "rev-vdW-DF2_prefactor_over_the_top_at_300_°C_per_s": "6.6e+12", "log10_rate_constant_per_s": {"rev-vdW-DF2": [10.2, 10.7, 11.1], "r²SCAN+rVV10": [10.4, 10.9, 11.2], "optB88-vdW": [9.1, 9.8, 10.3], "RPBE": [8.6, 9.4, 10.0], "range": [1.8, 1.5, 1.2], "range_without_RPBE": [1.3, 1.1, 0.9]}}, "backward": {"rev-vdW-DF2_zero_point_change_to_the_top_eV": -0.02, "rev-vdW-DF2_prefactor_over_the_top_at_300_°C_per_s": "8.8e+12", "log10_rate_constant_per_s": {"rev-vdW-DF2": [9.5, 10.1, 10.6], "r²SCAN+rVV10": [9.5, 10.1, 10.6], "optB88-vdW": [9.0, 9.7, 10.2], "RPBE": [9.1, 9.8, 10.3], "range": [0.5, 0.4, 0.4], "range_without_RPBE": [0.5, 0.4, 0.4]}}}, "in_rev-vdW-DF2": {"apart": {"CH2CNHCH2*": "C to 1 Si (×2); C to 1 Co", "CH2CNHCH*": "C to 1 Co (×2); C to 1 Co and 1 Si", "H*": "H to 1 Co and 1 Si"}, "along_the_path": {"before": {"eV_against_the_top_on_the_structures_mesh": -0.22, "parting_C7–H8_Å": 1.17, "bonded": "C to 1 Co (×2); C to 1 Co and 1 Si; H to 1 Co"}, "top": {"eV_against_the_top_on_the_structures_mesh": 0.0, "parting_C7–H8_Å": 1.62, "bonded": "C to 1 Co (×2); C to 1 Co and 1 Si; H to 1 Co"}, "after": {"eV_against_the_top_on_the_structures_mesh": -0.24, "parting_C7–H8_Å": 2.31, "bonded": "C to 1 Co (×2); C to 1 Co and 1 Si; H to 1 Co and 1 Si"}}, "at_the_top": {"bonds_to_the_slab_Å": {"C1–Co(s)": [2.1], "C4–Si(s)": [1.86], "C4–Co(s)": [2.17], "C7–Co(s)": [1.86], "H8–Co(s)": [1.53]}, "own_bonds_Å": {"C1–H2": 1.09, "C1–H3": 1.1, "C1–C4": 1.41, "C4–N5": 1.42, "N5–H6": 1.02, "N5–C7": 1.35, "C7–H9": 1.1}, "bader_charge_e": -0.87, "bader_charges_e": {"C1": -0.13, "H2": 0.04, "H3": 0.01, "C4": -0.39, "N5": -1.14, "H6": 0.39, "C7": 0.35, "H8": -0.06, "H9": 0.05}, "work_function_eV": {"clean": 4.79, "with_it": 4.02}, "d_band_centre_of_the_bonded_atoms_when_clean_eV": -1.05, "largest_move_of_a_slab_atom_Å": 0.19, "wavenumbers_cm-1": "738i 131 158 216 289 373 443 475 502 549 604 674 704 875 887 915 1111 1215 1283 1324 1431 1445 1809 2984 2987 3071 3394", "structure_Å": "C1 0.00 0.00 2.10; H2 -1.01 -0.42 2.13; H3 0.21 0.72 2.90; C4 1.06 -0.79 1.60; N5 2.35 -0.78 2.20; H6 2.48 -0.22 3.05; C7 3.38 -1.47 1.69; H8 3.31 -3.08 1.50; H9 4.29 -1.36 2.30; Co(s) 0.30 0.59 0.11; Si(s) 1.18 -1.67 -0.03; Co(s) 3.38 -2.46 0.11"}}, "run_times": ["a search for a fragment's poses with the learned potential PET-MAD (105 atoms): 710 s on 16 vCPUs (AMD EPYC).", "a search for a step's saddles with the learned potential PET-MAD (105 atoms): 415 s on 16 vCPUs (AMD EPYC).", "rev-vdW-DF2 search for a saddle and its ends in our DFT code, with the learned potential PET-MAD choosing the steps (105 atoms): 627 s on 16 vCPUs (AMD EPYC).", "rev-vdW-DF2 relaxation of a slab in our DFT code (96 atoms): 26 s on 16 vCPUs (AMD EPYC).", "rev-vdW-DF2 single point on a slab in our DFT code, with a search for lower electronic states, 3 runs (96 to 105 atoms): 18 to 1,135 s each on 16 vCPUs (AMD EPYC, Intel Xeon).", "r²SCAN+rVV10 single point on a slab in our DFT code, with a search for lower electronic states, 2 runs (96 to 105 atoms): 173 to 414 s each on 16 vCPUs (AMD EPYC).", "optB88-vdW single point on a slab in our DFT code, with a search for lower electronic states, 2 runs (96 to 105 atoms): 42 to 56 s each on 16 vCPUs (AMD EPYC).", "RPBE single point on a slab in our DFT code, with a search for lower electronic states, 2 runs (96 to 105 atoms): 36 to 43 s each on 16 vCPUs (AMD EPYC).", "searches for saddles and their ends with a learned potential, and not DFT (105 atoms): 7 s on one shared H100.", "rev-vdW-DF2 force constants of an adsorbate by finite differences in our DFT code, 2 runs (105 atoms): 504 to 741 s each on 16 vCPUs (AMD EPYC, Intel Xeon)."]}